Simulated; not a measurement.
{"formula": "MgCm2IrO6", "space_group": "P2_1/c", "property": "band gap", "method": {"name": "HSE06, without phonons or spin–orbit coupling", "program": "dft", "known_error": "We have no test on such magnets, and in our tests on four magnetic dioxides of actinides HSE06 missed the measured gap by 0.3 eV on average."}, "notes": ["HSE06 with spin–orbit coupling isn't set up here for magnets.", "Spin–orbit coupling, which is left out, may change this gap.", "Coordinates of k are in the reciprocal axes of the conventional cell.", "The remaining notes are on the crystal's structure and ground state.", "Nearly all the compounds of Cm from which the hull is built are copies of like elements' compounds, so a missing competing phase is likelier than usual.", "Without a U, r²SCAN can turn an insulating oxide or halide with moments into a metal.", "The magnetic orders were compared without spin–orbit coupling, which is strong on Ir, and can change which is lowest.", "r²SCAN can give a metal moments that are too large, or that the real one lacks, and can choose the wrong order."], "caution": "Some of these results are doubtful; see the notes after them.", "structure": {"cell": {"a": 5.418, "b": 5.728, "c": 9.456, "beta": 125.07}, "sites": [["Mg", "2a", 0, 0, 0], ["Cm", "4e", 0.2675, 0.065, 0.7481], ["Ir", "2d", 0.5, 0, 0.5], ["O", "4e", 0.1511, 0.0303, 0.2527], ["O", "4e", 0.2492, 0.7019, 0.0535], ["O", "4e", 0.3637, 0.2047, 0.0526]], "relaxed_in": "r²SCAN", "starting_structure": "a guess, made by putting other elements into another crystal's structure, with its cell estimated from like compounds, by learned potentials and a fit to DFT's volumes"}, "values": {"band_gap_eV": 1.23, "gap_type": "direct", "valence_top_at": "zone-boundary point k = (0.5, 0.5, −1)", "conduction_bottom_at": "zone-boundary point k = (0.5, 0.5, −1)", "least_direct_gap_eV": 1.23, "band_gap_with_spin_orbit_eV": null}, "ground_state": {"method": "r²SCAN", "program": "dft", "energy_above_hull_meV_per_atom": 3, "band_gap_eV": 0.0, "band_gap_with_spin_orbit_eV": 0.0, "magnetic_order": "ferrimagnetic", "kind_of_order_is_decided_in_this_method": false}, "notes_on_the_results": {"notes": ["Both edges belong to the majority spin.", "The conduction bands are as low at a point near k = (0.49, 0.41, 0.01), to within 0.01 eV.", "HSE06 can hold up moments and open a false gap in a compound of a 4d or 5d metal that is really a metal, as many ruthenates and molybdates are.", "The structure was relaxed as a metal's, since r²SCAN leaves it no gap.", "The remaining notes are on the crystal's structure and ground state.", "The magnetic order is undecided, since the lowest states are too close to rank with confidence.", "The gap depends on the order: in r²SCAN and on the same k-points, another state, with opposed spins and no net moment, has a gap of 0.21 eV.", "Spin–orbit coupling takes the ground state's density of states at the Fermi level from 0.15 to 0.18 per eV per atom."]}, "run_times": {"this_property": ["HSE06 single point with band energies (20 atoms, 64 k-points, bands at 2 k-points, spin-polarised): 13 min on 16 vCPUs (Intel Xeon)."]}}